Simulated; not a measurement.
{"fragment": "SiHF2", "formula": "SiHF2", "face": "δ-Ni₂Si(100)", "about": "Part of a network of reactions for the thermal atomic layer deposition of Ni2Si on itself. The slab was cut from the crystal at rev-vdW-DF2's lattice (a = 5.016, b = 3.715, c = 7.040 Å), and is 6.9 Å thick, with its lowest 44% of atoms held and Ni outermost. In rev-vdW-DF2 it had the lowest surface energy, by only 1 to 3%, of 57 endings of 9 low-index faces that aren't polar, each in its smallest cell, at chemical potentials midway between those of the film's equilibria with its two neighbouring solids. In rev-vdW-DF2's tests of this slab with Cl, CO and an adatom, a finer k-mesh than the energies' moved an energy of adsorption by up to 0.007 eV (0.5%), a wider cell (where the site was the same) by 0.009 eV (0.7%), and more held layers by 0.07 eV (5.0%), where the percentages are of those energies' mean size. The film is taken to be this form of the crystal, though it may grow in another, or be amorphous.", "method": "Plane-wave PAW DFT. rev-vdW-DF2 made the structures and vibrations, from starts that learned potentials proposed, and r²SCAN+rVV10, optB88-vdW and RPBE are single points on those structures. optB88-vdW is close kin to rev-vdW-DF2, so their agreement shows little, and RPBE has no dispersion, so it binds large fragments too weakly. A star marks what is adsorbed. Each fragment is alone in its cell on a clean face, where a film that grows is crowded and rough. Energies are electronic, with no zero-point energy unless they say so. The slab is Ni48Si24, with its lowest 32 atoms held, in a cell of 1.05 nm² by 22.5 Å, with a dipole correction. Its k-mesh is 2×2 shifted for structures and 3×3 for energies, which are extrapolated from a Gaussian smearing of 0.2 eV. Each energy had a search for lower electronic states. rev-vdW-DF2's also tested for a magnet, and the other methods have spin only where it found one. Free molecules and solids were relaxed in rev-vdW-DF2 too, in cells and meshes of their own, and each method has one cutoff for them and the slab. Atoms count as bonded within 1.22 times the sum of their covalent radii plus 0.1 Å, and hollows of different stacking aren't told apart. Wavenumbers are with the slab held still, so by the reduced mass the stretch of a bond to one of its atoms is too low, by up to about half where that atom is much the lighter.", "search": "The learned potential PET-MAD relaxed 112 starts, which were made by docking it at random sites. It then tried 64 changes to the lowest. Another learned potential relaxed 144 more starts. DFT relaxed 5 of the proposed structures.", "known_errors": ["Against 9 binding energies of H, O and small molecules on Ru, Rh and Ir, derived from measurements, the mean absolute error was 0.33 eV (29% of the mean size) in rev-vdW-DF2, 0.49 (43%) in r²SCAN+rVV10, 0.33 (29%) in optB88-vdW and 0.29 (25%) in RPBE. In rev-vdW-DF2, all of them were too strong. RPBE's error is mostly that of NH₃ and two alkanes, which it binds too weakly or not at all. In rev-vdW-DF2, 7 differences between them of over 0.2 eV (0.61 on average) were 25% off, and 100% had the right sign. So rev-vdW-DF2 missed our pass mark (0.2 eV and 25%, with differences under 50% off and 85% right in sign). Trends between faces are barely tested. No measured case had a halogen, a precursor or a large ligand, or was on Mo or a compound.", "A random 75 early fragments were searched again, about three times as hard and from another seed. In rev-vdW-DF2 that found a state over 0.1 eV lower (3% of a mean formation energy) in 6 of them, by at most 0.8 eV. The larger ones among them had had about 50 to 65 starts on PET-MAD, where later ones have 112."], "first_starts_that_became_something_else_on_PET-MAD": {"SiF2* + H*": 4, "SiHF* + F*": 2}, "formation_energy_eV": {"reaction": "2 HF(g) + SiH4(g) → SiHF2* + 2.5 H2(g)", "rev-vdW-DF2": -3.92, "r²SCAN+rVV10": -4.3, "optB88-vdW": -3.93, "RPBE": -3.19, "range": "1.11 eV, 29% of their mean size (0.38 eV without RPBE)", "signs": "agree"}, "in_rev-vdW-DF2": {"bonded": "Si to 2 Ni; H to 1 Ni", "bonds_to_the_slab_Å": {"Si2–Ni(s)": [2.24, 2.25], "H3–Ni(s)": [1.59]}, "own_bonds_Å": {"F1–Si2": 1.61, "Si2–H3": 1.71, "Si2–F4": 1.61}, "bader_charge_e": 0.06, "bader_charges_e": {"F1": -0.85, "Si2": 2.23, "H3": -0.46, "F4": -0.85}, "work_function_eV": {"clean": 4.95, "with_it": 5.4}, "d_band_centre_of_the_bonded_atoms_when_clean_eV": -1.48, "largest_move_of_a_slab_atom_Å": 0.18, "wavenumbers_cm-1": "45 98 103 168 193 285 362 550 822 866 1066 1596", "poses_and_their_eV_above_it_on_the_structures_mesh": [["Si to 2 Ni; H to 1 Ni", 0.0], ["Si to 2 Ni and 1 Si; H to 1 Ni", 0.11]], "structure_Å": "F1 0.00 0.00 2.51; Si2 0.67 -1.12 1.58; H3 -0.50 -2.36 1.69; F4 1.83 -1.74 2.50; Ni(s) 1.21 -0.55 -0.52; Ni(s) -0.50 -2.36 0.10"}, "run_times": ["a search for a fragment's poses with the learned potential PET-MAD (76 atoms): 618 s on 16 vCPUs (Intel Xeon).", "relaxations with a learned potential, and not DFT (76 atoms): 24 s on one shared H100.", "rev-vdW-DF2 relaxation of a slab, 6 runs (72 to 76 atoms): 23 to 288 s each on 16 vCPUs (AMD EPYC, Intel Xeon).", "rev-vdW-DF2 single point on a slab, with a search for lower electronic states, 3 runs (72 to 76 atoms): 21 to 200 s each on 16 vCPUs (AMD EPYC).", "r²SCAN+rVV10 single point on a slab, with a search for lower electronic states, 2 runs (72 to 76 atoms): 89 to 208 s each on 16 vCPUs (AMD EPYC, Intel Xeon).", "optB88-vdW single point on a slab, with a search for lower electronic states, 2 runs (72 to 76 atoms): 32 to 41 s each on 16 vCPUs (AMD EPYC).", "RPBE single point on a slab, with a search for lower electronic states, 2 runs (72 to 76 atoms): 25 to 26 s each on 16 vCPUs (AMD EPYC).", "rev-vdW-DF2 force constants of an adsorbate by finite differences in the DFT code (76 atoms): 275 s on 16 vCPUs (AMD EPYC)."]}